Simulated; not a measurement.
{"material": "amorphous SiO₂/largely crystalline HfO₂ with an oxide layer of 75% Mg and 25% Ga", "family": "dipole layers between amorphous silica and largely crystalline hafnia", "design": {"dopant": "Ga", "codopant": "Mg", "share": 75}, "added_cations_1e14_per_cm2": {"Ga": 1.81, "Mg": 5.44}, "method": "Learned potentials made this structure. NEP89 quenched the two films, and PET-MAD relaxed them, and then, with every mass set to 25 u, melted the middle of the stack at 5000 K, held it at 3200 K for 4.5 ps, cooled it to 1400 K in 9 ps and then to 100 K, and relaxed it. r²SCAN at 500 eV (PAW, Γ point, dipole correction) then relaxed it for up to 12 steps, towards 0.12 eV/Å. Atoms tagged 0 stayed where the potentials put them, and those tagged 2 moved as one body. The undoped stacks' and crystalline oxides' values were calculated beforehand in the DFT code, with the same PAW files. A threshold shift is the vacuum step of a blank, which is the same stack with a layer of HfO₂, less this stack's.", "check_against_measurements": "This method missed its check: for six elements, differences between mean shifts were 0.32 V off, where 0.25 was allowed and predicting no change gives 0.44. That supports a large change's direction, and not its size. The other quantities are unchecked. No measured shift was compared for Ga.", "limits": "There is no silicon channel, gate metal or fixed charge, and the layer was put at the interface by hand. The potentials have no explicit long-range electrostatics. PET-MAD's energies favour large dipoles more than r²SCAN's do, so it probably exaggerates differences between layers. The slab's free faces can set its gap. The melt's height is fixed by an assumed volume for each oxide, which the added thickness mostly repeats.", "note": "This is one small glass. Its step scatters from glass to glass by 0.6 to 1.2 V, depending on the layer, so only the mean of many is a prediction. A state's shares are as the DFT code divides it among the atoms, and another division would give other shares.", "zero_of_the_shifts": "The blank only adds HfO₂ to HfO₂, which should shift nothing, yet its vacuum step lies 0.26 ± 0.05 V from that of the stack with no layer, for an unknown cause. So the zero of these shifts is unsure by about that much, and those from the blank were mostly more negative than the measured ones. This layer's mean shift is negative from the blank and positive from the stack with no layer, so the calculation doesn't show which way it moves a threshold.", "threshold_shift_of_all_cells_V": {"mean": -0.257, "standard_error": 0.077, "cells": 128, "mean_from_the_stack_with_no_layer": 0.007}, "r2SCAN": {"vacuum_step_hafnia_less_silica_eV": -3.787, "slab_gap_eV": 1.998, "highest_filled_state_shares": {"O": 0.94, "Si": 0.04, "Hf": 0.0, "Ga": 0.0, "Mg": 0.01}, "lowest_empty_state_shares": {"O": 0.4, "Si": 0.0, "Hf": 0.58, "Ga": 0.02, "Mg": 0.0}, "threshold_shift_V": 2.11, "largest_force_left_eV_per_angstrom": 0.103, "dopants": {"Ga": {"effective_coordination_number": 3.44, "oxygen_bond_angstrom": 1.829, "share_of_its_oxygens_on_Si": 0.43, "share_of_its_oxygens_on_Hf": 0.57}, "Mg": {"effective_coordination_number": 4.11, "oxygen_bond_angstrom": 2.003, "share_of_its_oxygens_on_Si": 0.55, "share_of_its_oxygens_on_Hf": 0.6}}, "Si_O_Si_bridges": 39, "oxygens_on_one_Si": 18, "O_O_bonds": 0}, "structure_from_the_learned_potentials": {"cell_angstrom": [10.5, 10.5, 28.0], "elements": "O O O O Si O O Si Si Si O O Si O O O O Si Si O O O O O Si Si O Si O O O O O Si Si Si O Si Si Si Si O O O O O O Si O O O O O O O O O O Si Si Si O O Si O O Si O O O Si O O O Hf O O Hf O O O Hf O O Hf O Hf Hf O O O O Hf Hf Hf O O O Hf Hf O O O O O O O Hf Hf Hf Hf O O Hf Hf O O O O Hf O O Hf Hf O Hf O Hf O O O Hf O O O O O O Hf O O O O O O Ga O O O Mg Mg Mg O Mg O Mg Mg Ga O O O", "tags": "01001011111001110110111010011010100000000111001001101010000100000110111021211212122221222112111221122222221111111222111112112112121212122222121111111111111111111", "positions_angstrom": [[6.782, 2.084, 7.308], [9.337, 8.432, 10.452], [2.41, 1.189, 8.105], [6.141, 0.869, 5.068], [1.07, 7.159, 15.688], [6.708, 7.78, 6.336], [4.754, 7.908, 11.532], [10.387, 2.042, 10.645], [10.239, 5.005, 9.595], [4.929, 9.03, 12.671], [2.974, 5.326, 12.37], [4.824, 8.987, 5.189], [7.979, 6.825, 6.754], [5.191, 2.318, 11.979], [4.746, 6.249, 9.498], [8.918, 5.81, 10.036], [10.348, 5.186, 7.99], [2.378, 0.512, 9.563], [8.454, 7.365, 9.708], [9.706, 1.882, 7.71], [1.341, 1.421, 10.434], [10.101, 7.001, 15.052], [10.068, 3.422, 9.9], [5.014, 4.557, 7.505], [5.125, 1.06, 10.973], [10.426, 5.354, 6.374], [1.465, 5.712, 5.922], [1.446, 5.585, 12.185], [2.04, 9.455, 9.204], [2.702, 5.34, 8.2], [0.914, 5.436, 10.653], [10.083, 3.88, 5.818], [9.952, 2.232, 12.17], [9.359, 0.531, 8.545], [7.016, 2.098, 5.695], [4.957, 0.007, 5.796], [5.346, 5.989, 5.246], [6.513, 0.741, 8.165], [1.21, 9.049, 7.828], [5.143, 7.518, 5.856], [9.977, 2.309, 6.164], [6.923, 7.44, 10.223], [8.775, 5.684, 13.173], [1.771, 8.501, 15.242], [9.336, 6.486, 5.879], [7.905, 10.429, 8.183], [3.711, 0.562, 10.414], [2.366, 6.455, 7.073], [0.948, 1.643, 5.829], [5.64, 10.373, 12.0], [6.119, 1.124, 9.683], [7.331, 5.355, 6.944], [2.003, 5.792, 15.661], [8.602, 1.874, 5.355], [4.004, 3.704, 9.829], [1.222, 7.476, 7.618], [6.362, 3.542, 5.295], [3.753, 7.246, 6.719], [2.174, 0.802, 6.509], [5.584, 6.74, 10.782], [5.979, 4.816, 6.225], [10.334, 9.829, 8.104], [5.356, 10.391, 7.394], [4.13, 4.898, 8.821], [1.809, 9.721, 6.481], [0.706, 7.049, 12.755], [9.52, 0.343, 17.123], [3.577, 0.885, 5.688], [9.367, 0.868, 10.129], [5.833, 5.5, 11.795], [9.643, 7.035, 13.47], [8.545, 7.534, 8.074], [7.679, 5.606, 21.105], [9.562, 9.555, 18.25], [2.427, 6.725, 21.402], [7.364, 4.462, 17.766], [1.702, 3.578, 17.062], [9.429, 1.473, 21.403], [5.587, 9.595, 18.619], [7.676, 8.132, 20.913], [9.751, 4.689, 15.969], [4.177, 4.141, 22.502], [4.169, 2.885, 20.919], [5.927, 8.098, 22.865], [2.426, 1.476, 21.403], [9.489, 10.281, 15.629], [5.929, 6.724, 21.397], [4.176, 9.39, 22.5], [2.43, 5.291, 22.932], [9.558, 1.743, 19.406], [0.656, 6.936, 17.313], [0.674, 8.131, 20.916], [7.456, 9.633, 14.676], [2.656, 5.472, 17.745], [4.064, 2.77, 18.765], [5.93, 5.29, 22.926], [0.675, 2.882, 20.921], [5.914, 7.063, 19.194], [7.425, 8.498, 18.504], [5.928, 1.474, 21.402], [9.428, 2.846, 22.874], [2.425, 8.098, 22.871], [5.927, 0.038, 22.929], [2.428, 0.04, 22.93], [4.177, 0.359, 21.11], [7.677, 2.882, 20.918], [7.24, 9.399, 16.781], [9.11, 5.663, 17.558], [7.901, 2.778, 18.77], [0.728, 2.879, 18.829], [4.182, 8.234, 18.833], [3.45, 9.421, 13.165], [0.45, 10.027, 12.829], [0.677, 9.387, 22.501], [7.678, 9.386, 22.499], [9.428, 0.036, 22.93], [4.095, 6.939, 17.288], [2.364, 6.939, 19.27], [4.422, 4.389, 17.634], [9.21, 3.639, 13.323], [10.239, 2.51, 14.706], [7.678, 0.357, 21.112], [0.897, 3.992, 15.288], [5.884, 5.793, 17.033], [9.426, 8.095, 22.868], [0.58, 8.261, 18.868], [9.682, 4.182, 18.776], [7.679, 4.14, 22.498], [5.969, 2.072, 19.104], [9.426, 5.289, 22.928], [2.371, 1.586, 19.284], [0.678, 4.138, 22.505], [0.548, 1.099, 17.378], [5.926, 2.849, 22.87], [5.998, 5.603, 15.222], [0.678, 0.355, 21.111], [0.679, 5.604, 21.112], [2.426, 2.849, 22.875], [9.429, 6.723, 21.399], [4.169, 8.134, 20.916], [9.421, 7.038, 19.209], [4.176, 5.608, 21.111], [8.167, 0.39, 13.236], [8.729, 8.322, 13.342], [6.243, 0.665, 15.083], [1.758, 9.009, 13.419], [7.622, 6.955, 17.206], [8.248, 1.383, 17.355], [0.692, 4.563, 13.298], [9.186, 9.671, 11.861], [6.729, 5.354, 13.469], [6.491, 1.626, 13.379], [5.953, 8.586, 13.847], [5.9, 0.446, 16.985], [2.332, 9.319, 18.327], [9.994, 0.733, 13.956], [4.376, 4.122, 11.635], [2.327, 0.514, 17.68], [3.938, 1.3, 17.295], [7.337, 3.414, 13.578], [2.408, 4.171, 19.276]]}, "structure_after_r2SCAN": {"cell_angstrom": [10.5, 10.5, 28.0], "elements": "O O O O Si O O Si Si Si O O Si O O O O Si Si O O O O O Si Si O Si O O O O O Si Si Si O Si Si Si Si O O O O O O Si O O O O O O O O O O Si Si Si O O Si O O Si O O O Si O O O Hf O O Hf O O O Hf O O Hf O Hf Hf O O O O Hf Hf Hf O O O Hf Hf O O O O O O O Hf Hf Hf Hf O O Hf Hf O O O O Hf O O Hf Hf O Hf O Hf O O O Hf O O O O O O Hf O O O O O O Ga O O O Mg Mg Mg O Mg O Mg Mg Ga O O O", "tags": "01001011111001110110111010011010100000000111001001101010000100000110111021211212122221222112111221122222221111111222111112112112121212122222121111111111111111111", "positions_angstrom": [[6.782, 2.084, 7.308], [9.403, 8.397, 10.447], [2.41, 1.189, 8.105], [6.141, 0.869, 5.068], [1.272, 7.174, 15.648], [6.708, 7.78, 6.336], [4.833, 7.906, 11.585], [10.456, 2.042, 10.614], [10.255, 5.012, 9.587], [5.083, 9.051, 12.682], [3.099, 5.385, 12.294], [4.824, 8.987, 5.189], [7.979, 6.825, 6.754], [5.242, 2.32, 11.98], [4.748, 6.237, 9.539], [8.933, 5.804, 10.044], [10.348, 5.186, 7.99], [2.43, 0.496, 9.549], [8.487, 7.361, 9.698], [9.706, 1.882, 7.71], [1.401, 1.412, 10.419], [10.288, 7.008, 15.05], [10.099, 3.432, 9.92], [5.014, 4.557, 7.505], [5.163, 1.06, 10.968], [10.426, 5.354, 6.374], [1.465, 5.712, 5.922], [1.568, 5.625, 12.131], [2.062, 9.444, 9.203], [2.702, 5.34, 8.2], [0.934, 5.455, 10.653], [10.083, 3.88, 5.818], [10.117, 2.226, 12.171], [9.359, 0.531, 8.545], [7.016, 2.098, 5.695], [4.957, 0.007, 5.796], [5.346, 5.989, 5.246], [6.513, 0.741, 8.165], [1.21, 9.049, 7.828], [5.143, 7.518, 5.856], [9.977, 2.309, 6.164], [6.957, 7.466, 10.218], [8.957, 5.718, 13.155], [1.939, 8.531, 15.212], [9.336, 6.486, 5.879], [7.905, 10.429, 8.183], [3.748, 0.517, 10.445], [2.366, 6.455, 7.073], [0.948, 1.643, 5.829], [5.758, 10.389, 11.982], [6.138, 1.147, 9.68], [7.331, 5.355, 6.944], [2.226, 5.824, 15.627], [8.602, 1.874, 5.355], [4.005, 3.692, 9.82], [1.222, 7.476, 7.618], [6.362, 3.542, 5.295], [3.753, 7.246, 6.719], [2.174, 0.802, 6.509], [5.634, 6.747, 10.779], [5.979, 4.816, 6.225], [10.334, 9.829, 8.104], [5.356, 10.391, 7.394], [4.13, 4.898, 8.821], [1.809, 9.721, 6.481], [0.87, 7.091, 12.742], [9.791, 0.403, 17.058], [3.577, 0.885, 5.688], [9.412, 0.867, 10.139], [5.934, 5.502, 11.777], [9.819, 7.064, 13.463], [8.545, 7.534, 8.074], [7.959, 5.705, 21.081], [9.836, 9.612, 18.184], [2.707, 6.824, 21.378], [7.629, 4.518, 17.744], [1.995, 3.605, 17.025], [9.709, 1.572, 21.379], [5.834, 9.647, 18.568], [7.957, 8.231, 20.889], [10.043, 4.714, 16.027], [4.457, 4.24, 22.478], [4.449, 2.984, 20.895], [6.207, 8.197, 22.841], [2.707, 1.575, 21.379], [9.724, 10.356, 15.565], [6.209, 6.823, 21.373], [4.456, 9.49, 22.476], [2.71, 5.39, 22.908], [9.838, 1.808, 19.392], [0.916, 6.978, 17.295], [0.954, 8.23, 20.892], [7.669, 9.684, 14.612], [2.918, 5.53, 17.682], [4.333, 2.84, 18.721], [6.21, 5.389, 22.902], [0.955, 2.981, 20.897], [6.175, 7.139, 19.196], [7.691, 8.566, 18.443], [6.208, 1.573, 21.378], [9.708, 2.945, 22.85], [2.705, 8.197, 22.847], [6.207, 0.137, 22.904], [2.708, 0.139, 22.906], [4.457, 0.458, 21.086], [7.957, 2.981, 20.894], [7.493, 9.465, 16.743], [9.369, 5.718, 17.556], [8.176, 2.836, 18.729], [0.993, 2.958, 18.786], [4.449, 8.276, 18.794], [3.636, 9.463, 13.261], [0.629, 10.036, 12.778], [0.957, 9.486, 22.477], [7.958, 9.485, 22.475], [9.708, 0.136, 22.906], [4.375, 6.983, 17.257], [2.638, 7.011, 19.244], [4.689, 4.44, 17.592], [9.396, 3.671, 13.279], [10.425, 2.562, 14.689], [7.958, 0.456, 21.088], [1.136, 3.994, 15.246], [6.153, 5.829, 16.976], [9.707, 8.194, 22.844], [0.856, 8.321, 18.821], [9.942, 4.244, 18.783], [7.959, 4.239, 22.474], [6.237, 2.157, 19.107], [9.706, 5.388, 22.904], [2.633, 1.652, 19.265], [0.958, 4.238, 22.481], [0.812, 1.162, 17.337], [6.206, 2.948, 22.846], [6.264, 5.6, 15.18], [0.958, 0.454, 21.086], [0.96, 5.703, 21.088], [2.706, 2.948, 22.851], [9.709, 6.822, 21.375], [4.449, 8.233, 20.892], [9.698, 7.115, 19.201], [4.456, 5.707, 21.087], [8.344, 0.415, 13.18], [8.921, 8.36, 13.359], [6.442, 0.713, 15.029], [1.933, 9.025, 13.377], [7.876, 7.014, 17.191], [8.537, 1.453, 17.335], [0.873, 4.606, 13.294], [9.351, 9.678, 11.8], [6.918, 5.352, 13.388], [6.65, 1.651, 13.293], [6.155, 8.624, 13.83], [6.098, 0.47, 16.909], [2.598, 9.39, 18.292], [10.187, 0.8, 13.856], [4.476, 4.135, 11.584], [2.585, 0.588, 17.652], [4.208, 1.355, 17.285], [7.528, 3.426, 13.506], [2.676, 4.244, 19.232]]}, "run_times": ["melt and quench of 2 cells with the learned potential PET-MAD, 64 runs (161 atoms): 2,047 to 5,762 s each on 4 vCPUs (AMD EPYC, Intel Xeon).", "r²SCAN relaxation, 128 runs (161 atoms): 95 to 1,109 s each on 16 vCPUs (AMD EPYC, Intel Xeon).", "HSE06 single point, 4 runs (161 atoms): 437 to 727 s each on 16 vCPUs (AMD EPYC, Intel Xeon)."]}